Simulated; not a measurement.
{"title": "Diffusion of Sb through RhAl, by Al vacancies", "series": ["Guests in RhAl, on the Al site", "Sb in intermetallic compounds, on a host atom's site"], "method": "Plane-wave PAW DFT in our DFT code, in a neutral periodic cell of the ideal crystal, of fixed size, at 0 K, with no zero-point energy or spin–orbit coupling. The learned potential PET-OMat-S 1.0 proposed starting structures, and gives none of the values. r²SCAN relaxed them with quicker settings: a 2×2×2 k-mesh, a smearing of 0.2 eV, coarser grids, larger cores for a host's late metals, and plane waves that fade out around 390 eV. r²SCAN's energies are single points at those structures, on a 8×8×8 mesh (interpolated from a coarser one) with that cutoff at 450 eV and a search for lower electronic and magnetic states, and are extrapolated from a smearing of 0.1 eV to none. PBEsol, RPBE and optB86b-vdW gave single points on the coarse mesh, with spin only where r²SCAN has moments and with those structures stretched to each one's own lattice, and take r²SCAN's correction for the mesh.", "search": "The potential found 7 forms and tried 40 paths between them. r²SCAN then made 8 relaxations, screened the saddles that could matter by single points, and made 2 climbing-image elastic bands, from bent starts. No saddle's vibrations were calculated. The search allows one vacancy, within 5.4 Å of the guest, and at most one host atom on a wrong site, so it leaves out clusters of vacancies. This is diffusion through the perfect lattice, while in a real film grain boundaries are often much faster.", "definitions": "The migration barrier is the highest saddle of the lowest path found on which the guest can travel without end, over the defect's lowest form. The pair has to travel as a whole, so the vacancy must also get round the guest, or leave it and come back. A binding energy is positive where the two attract. The activation energies are the highest saddle over the lone guest on its site, with and without the cost of making the vacancy, and hold at low temperature while few guests are paired. But where a vacancy costs less than the binding energy, most guests on these sites are paired in equilibrium, so the one with equilibrium vacancies counts from the pair, and equals the migration barrier. Clusters aren't allowed for. A guest that prefers another sort of site has to pay that difference too. A removed host atom goes to a reservoir at either of two limits. Each is where the host meets that pure element (face-centred cubic Rh; face-centred cubic Al) or, if that comes first, where the other element's vacancies cost nothing. Each method has its own limits, which are named as in r²SCAN. These are outer bounds, which ignore antisites, the host's other compounds and any that the guest would form. A relaxation volume is by how much the defect would swell a free crystal, and directions are on the conventional cell's three axes.", "known_errors": "Against measurements, the main method's activation energies with equilibrium vacancies, taken at a pure element's chemical potential or midway between the two and not at these records' narrower limits, were 51% off on average (2.25 eV, and at worst 101% too high, for Mo in MoSi₂) for 10 cases in TiC, ZrC, NbC, NiAl, MoSi₂, TiSi₂, CoSi₂ and TiN, and 9 were too high. That misses our mark for the values. The other functionals erred alike. The cell's size and the search's limits explain a part. The rest, which wasn't tested, is probably that real samples are off stoichiometry, and diffuse by clusters of defects or along boundaries. So diffusion in a real film may be many decades faster. The barrier wasn't checked apart from the other terms. In tests, a final mesh 1.6 times as dense moved 9 barriers by 0.01 eV on average (0.4% of their size, and 0.03 eV at most), and 21 vacancies' formation energies by 0.03 eV on average (1.4% of their size, and 0.13 eV at most). Cells of twice the size moved 14 barriers by 0.09 eV on average (3.0% of their size, and 0.39 eV at most), and 12 vacancies' formation energies by 0.07 eV on average (2.3% of their size, and 0.29 eV at most). VASP in our DFT code's place moved 7 barriers by 0.01 eV on average (0.3% of their size, and 0.02 eV at most), and 4 vacancies' formation energies by 0.01 eV on average (0.3% of their size, and 0.02 eV at most). The search can miss a lower path or form. Of 53 routes that a test searched again, twice as hard and with other potentials, 4 ended with a saddle or a resting form over 0.1 eV lower, and 2 with one that much higher, by up to 23% of the barrier. Binding energies are less sure in proportion. The denser mesh moved 7 of them by 0.03 eV on average (9% of their size, and 0.06 eV at most), and the larger cells moved 10 by 0.04 eV (10%, and 0.14 eV at most).", "doubts": ["Some of these results are doubtful; see the notes after them."], "host": {"name": "RhAl", "structure": "CsCl type", "space_group": "Pm-3m (221)", "r²SCAN lattice constants, Å": [2.979, 2.979, 2.979], "r²SCAN bulk modulus, GPa": 213, "supercell": "108 sites, at least 12.64 Å from their images", "formation energy, eV per atom": {"r²SCAN": -1.16, "PBEsol": -1.09, "RPBE": -1.06, "optB86b-vdW": -1.07}, "r²SCAN mean Bader charges, e": {"Rh": -2.15, "Al": 2.15}, "r²SCAN chemical potentials, in eV from the pure elements'": {"Rh-rich (where Al vacancies cost nothing)": {"Rh": -0.2, "Al": -2.13}, "Al-rich (where Rh vacancies cost nothing)": {"Rh": -1.98, "Al": -0.34}}}, "values": {"migration barrier, eV": {"r²SCAN": 2.35, "PBEsol": 2.25, "RPBE": 2.05, "optB86b-vdW": 2.08}, "vacancy's formation energy, eV": {"against pure Al": {"r²SCAN": 2.13, "PBEsol": 2.22, "RPBE": 1.89, "optB86b-vdW": 2.02}, "Rh-rich (where Al vacancies cost nothing)": {"r²SCAN": 0.0, "PBEsol": 0.05, "RPBE": 0.0, "optB86b-vdW": 0.0}, "Al-rich (where Rh vacancies cost nothing)": {"r²SCAN": 1.78, "PBEsol": 1.98, "RPBE": 1.59, "optB86b-vdW": 1.73}}, "activation energy with equilibrium vacancies, eV": {"Rh-rich (where Al vacancies cost nothing)": {"r²SCAN": 2.35, "PBEsol": 2.25, "RPBE": 2.05, "optB86b-vdW": 2.08}, "Al-rich (where Rh vacancies cost nothing)": {"r²SCAN": 3.41, "PBEsol": 3.56, "RPBE": 3.0, "optB86b-vdW": 3.17}}, "binding energy of the lowest pair, eV": {"r²SCAN": 0.72, "PBEsol": 0.67, "RPBE": 0.63, "optB86b-vdW": 0.65}, "activation energy at a fixed concentration of vacancies, eV": {"r²SCAN": 1.62, "PBEsol": 1.58, "RPBE": 1.42, "optB86b-vdW": 1.44}, "r²SCAN binding energy of a pair 5.16 Å apart, partly with the quicker settings, eV": 0.2, "the path's highest hop that moves the guest": {"in which": "the guest moves 2.78 Å", "its top over the lowest pair, eV": {"r²SCAN": 2.33, "PBEsol": 2.22, "RPBE": 1.97, "optB86b-vdW": 2.03}}, "directions": "That barrier is for travel in all three dimensions.", "agreement": "r²SCAN, PBEsol, RPBE and optB86b-vdW put the migration barrier from 2.05 to 2.35 eV, a spread of 13% of r²SCAN's value."}, "rates": {"about": "Each is log₁₀ of a rate in s⁻¹, as ν exp(−E/kT) with that functional's energy. ν is 7.1 THz, the frequency in a sine-shaped well of the limiting hop's r²SCAN height, length and mass. That leaves out the entropy and the number of equivalent hops, which can add two or more decades, and an error of 0.1 eV is 0.75 decades at 400 °C.", "one pair's passages over the highest saddle": {"100 °C": {"r²SCAN": -18.8, "PBEsol": -17.5, "RPBE": -14.8, "optB86b-vdW": -15.3}, "400 °C": {"r²SCAN": -4.7, "PBEsol": -4.0, "RPBE": -2.5, "optB86b-vdW": -2.7}, "800 °C": {"r²SCAN": 1.8, "PBEsol": 2.3, "RPBE": 3.2, "optB86b-vdW": 3.1}}}, "the lowest form, in r²SCAN": {"form": "The guest is on a site of Al, 0.1 Å from its centre. Empty site: Al (2.9 Å from the guest).", "guest's nearest atoms' distances, Å": {"Rh": [2.58, 2.58, 2.58, 2.58, 2.65, 2.65, 2.66, 2.66], "Al": [3.04, 3.04, 3.04, 3.04, 3.12]}, "guest's Bader charge, e": 0.56, "guest's Bader volume, Å³": 15.6, "guest's moment, μB": 0.0, "relaxation volume, Å³": 2.3, "atoms around the guest (x y z from it, Å)": "Rh -1.53 -1.40 1.54; Rh 1.53 -1.40 -1.54; Rh 1.53 -1.40 1.54; Rh -1.54 -1.40 -1.54; Rh -1.50 1.60 1.50; Rh 1.50 1.60 -1.50; Rh -1.50 1.60 -1.50; Rh 1.50 1.60 1.50; Al 3.04 0.09 0.00; Al 0.00 0.09 -3.04; Al -3.04 0.09 0.00; Al 0.00 0.09 3.04; Al 0.00 3.12 0.00"}, "the highest saddle, in r²SCAN": {"on a hop in which": "an atom of Al moves 2.88 Å", "that atom's nearest atoms' distances, Å": {"Rh": [2.29, 2.29, 2.31, 2.32]}, "guest's nearest atoms' distances, Å": {"Rh": [2.59, 2.59, 2.61, 2.61, 2.65, 2.65, 2.66, 2.66], "Al": [3.02, 3.04, 3.08, 3.08, 3.11, 3.2]}, "guest's Bader charge, e": 0.54, "guest's Bader volume, Å³": 15.5, "guest's moment, μB": 0.0, "relaxation volume, Å³": 9.1, "atoms around the guest (x y z from it, Å)": "Rh 1.54 -1.41 -1.54; Rh 1.54 -1.41 1.54; Rh -1.49 -1.30 -1.69; Rh -1.49 -1.30 1.70; Rh -1.48 1.60 -1.51; Rh -1.48 1.60 1.51; Rh 1.52 1.59 -1.50; Rh 1.52 1.59 1.50; Al -3.02 0.04 0.00; Al 3.04 0.07 0.00; Al 0.05 0.10 -3.08; Al 0.05 0.10 3.08; Al 0.02 3.11 0.00; Al -1.40 -2.88 0.00"}, "path": {"about": "Energies here are r²SCAN's with the quicker settings, over form A, which is the lowest with the final ones. These hops can be repeated without end, and each round advances the guest by 2.11 Å along [1 1 0] on average.", "forms": {"A": {"energy, eV": 0.0, "form": "The guest is on a site of Al, 0.1 Å from its centre. Empty site: Al (2.9 Å from the guest)."}, "B": {"energy, eV": 0.47, "form": "The guest is on a site of Al, 0.02 Å from its centre. Empty site: Al (4.2 Å from the guest)."}}, "hops": [{"from": "A", "to": "B", "in which": "an atom of Al moves 2.88 Å", "top, eV": 2.33}, {"from": "B", "to": "A", "in which": "an atom of Al moves 2.88 Å", "top, eV": 2.33}, {"from": "A", "to": "A", "in which": "the guest moves 2.78 Å", "top, eV": 2.28}]}, "notes_on_the_results": {"doubts": ["A host atom's hop limits the path, and atoms can take wrong sites well under its top. Cycles with two host atoms on wrong sites weren't tried, so the barrier is an upper bound."]}, "run_times": ["r²SCAN relaxation of the perfect supercell, in our DFT code (108 atoms): 87 s on 16 vCPUs (AMD EPYC).", "r²SCAN single points at the full cutoff, on the fine mesh with a search for lower electronic states, and on the coarse mesh, in our DFT code, 6 runs (107 to 108 atoms): 42 to 62 s each on one H100.", "single points in PBEsol, RPBE, optB86b-vdW, in our DFT code, 4 runs (107 to 108 atoms): 9 to 20 s each on one H100.", "relaxations of a reference crystal or molecule in each functional, in our DFT code, 8 runs (1 to 6 atoms): 5 to 57 s each on 8 vCPUs (AMD EPYC).", "a search for forms and paths with the learned potential PET-OMat-S 1.0, which only proposes structures (107 atoms): 478 s on 8 vCPUs (AMD EPYC).", "a stretch of the search for the lowest path, which is many r²SCAN relaxations and elastic bands, in our DFT code (107 atoms): 54 s on one H100.", "a search for single sites' forms with the learned potential PET-OMat-S 1.0, which only proposes structures, 2 runs (107 to 108 atoms): 34 to 154 s each on 4 vCPUs (AMD EPYC, Intel Xeon).", "r²SCAN relaxations of one site, in our DFT code, 2 runs (107 to 108 atoms): 41 to 57 s each on 8 vCPUs (AMD EPYC, AMD EPYC 9755)."]}